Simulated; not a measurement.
{"material": "amorphous SiO₂/largely crystalline HfO₂ with an oxide layer of 50% Al and 50% Ce, at 10.9×10¹⁴ cations/cm²", "family": "thinner and thicker dipole layers between amorphous silica and largely crystalline hafnia", "design": {"dopant": "Al", "codopant": "Ce", "share": 50, "cations": 12}, "added_cations_1e14_per_cm2": {"Al": 5.44, "Ce": 5.44}, "method": "Learned potentials made this structure. NEP89 quenched the two films, and PET-MAD relaxed them, and then, with every mass set to 25 u, melted the middle of the stack at 5000 K, held it at 3200 K for 4.5 ps, cooled it to 1400 K in 9 ps and then to 100 K, and relaxed it. r²SCAN at 500 eV (PAW, Γ point, dipole correction) then relaxed it for up to 12 steps, towards 0.12 eV/Å. Atoms tagged 0 stayed where the potentials put them, and those tagged 2 moved as one body. The undoped stacks' and crystalline oxides' values were calculated beforehand in the DFT code, with the same PAW files. A threshold shift is the vacuum step of a blank, which is the same stack with a layer of HfO₂, less this stack's. The blank's layer has as many cations as this one. What HSE06 adds to the blank is taken from a blank with eight. No cell was tested for whether bonds still join the silica to the hafnia.", "check_against_measurements": "At this dose the method failed its check. With La, Al and Y, mean shifts from the blank were 0.37 V off, where predicting no shift gives 0.29, though the three came out in the measured order. From the stack with no layer, which wasn't the check's zero, they were 0.20 V off. The measured values were interpolated or scaled from other doses, and the other elements and quantities are unchecked at this one. Measured with Al alone, in other stacks: +40 mV for each 10¹⁴/cm² (Suarez-Segovia et al., IEEE Electron Device Letters), and +0.12 V for 0.56 nm of its oxide (Zheng et al., IEEE Transactions on Electron Devices, 2022). No measured shift was compared for Ce.", "limits": "There is no silicon channel, gate metal or fixed charge, and the layer was put at the interface by hand. The potentials have no explicit long-range electrostatics. PET-MAD's energies favour large dipoles more than r²SCAN's do, so it probably exaggerates differences between layers. The slab's free faces can set its gap. The melt's height is fixed by an assumed volume for each oxide, which the added thickness mostly repeats.", "note": "This is one small glass. Its step scatters from glass to glass by 0.6 to 1.2 V, depending on the layer, so only the mean of many is a prediction. A state's shares are as the DFT code divides it among the atoms, and another division would give other shares.", "zero_of_the_shifts": "The blank only adds HfO₂ to HfO₂, which should shift nothing, yet its vacuum step lies 0.41 ± 0.05 V from that of the stack with no layer, for an unknown cause. So the zero of these shifts is unsure by about that much, and those from the blank were mostly more negative than the measured ones.", "threshold_shift_of_all_cells_V": {"mean": -0.475, "standard_error": 0.065, "cells": 122, "mean_from_the_stack_with_no_layer": -0.058}, "r2SCAN": {"vacuum_step_hafnia_less_silica_eV": -1.055, "slab_gap_eV": 1.303, "highest_filled_state_shares": {"O": 0.94, "Si": 0.0, "Hf": 0.03, "Ce": 0.02, "Al": 0.01}, "lowest_empty_state_shares": {"O": 0.03, "Si": 0.0, "Hf": 0.0, "Ce": 0.97, "Al": 0.0}, "threshold_shift_V": -0.284, "largest_force_left_eV_per_angstrom": 0.372, "dopants": {"Al": {"effective_coordination_number": 4.25, "oxygen_bond_angstrom": 1.799, "share_of_its_oxygens_on_Si": 0.15, "share_of_its_oxygens_on_Hf": 0.65}, "Ce": {"effective_coordination_number": 5.65, "oxygen_bond_angstrom": 2.293, "share_of_its_oxygens_on_Si": 0.33, "share_of_its_oxygens_on_Hf": 0.5}}, "Si_O_Si_bridges": 44, "oxygens_on_one_Si": 9, "O_O_bonds": 0}, "structure_from_the_learned_potentials": {"cell_angstrom": [10.5, 10.5, 30.0], "elements": "O O O O O O O O O O Si O O Si O Si O Si Si Si O O Si O Si Si O O O O O O O O O Si Si Si Si O O O O Si Si Si Si O O O O O O Si O Si Si Si O Si Si O O O Si O O O O O O O Hf O O Hf O O O Hf Hf O Hf O Hf Hf Hf Hf O Hf O O Hf O O O Hf Hf Hf O O O O O O O O O O O O Hf Hf O Hf Hf O O O Hf O O Hf O O O O O Hf O O O O O O Hf O O Hf O O O O Hf Ce Al Al Ce O O Ce O O O Ce O O Al Al O O O O Al O O Ce Al O O O O O Ce O O O", "tags": "000000101001100110010111001110000001011111110011010100101011101010111111111211222211112211212122112222211112221211221211111121212122122122112222111111111111111111111111111111111", "positions_angstrom": [[5.554, 1.892, 6.141], [6.562, 4.452, 5.633], [10.26, 9.547, 7.578], [0.335, 1.472, 8.697], [4.855, 10.169, 7.505], [3.696, 0.195, 5.165], [9.577, 4.722, 11.462], [0.95, 10.071, 5.252], [2.253, 0.436, 11.743], [6.982, 8.707, 7.606], [5.445, 3.518, 6.435], [1.599, 8.752, 12.573], [4.626, 1.142, 11.375], [2.313, 3.588, 6.069], [0.058, 5.784, 7.844], [3.409, 7.425, 9.442], [2.579, 5.206, 12.386], [0.138, 5.9, 6.229], [1.889, 1.726, 8.301], [2.163, 3.98, 13.394], [4.656, 7.613, 8.41], [1.981, 7.197, 8.719], [3.108, 2.924, 15.946], [7.974, 3.731, 9.556], [2.177, 0.62, 5.625], [10.296, 10.442, 8.907], [7.1, 4.312, 11.978], [5.353, 9.324, 12.564], [8.869, 2.218, 11.505], [8.821, 9.131, 5.548], [3.919, 3.954, 5.977], [5.776, 3.847, 8.025], [0.394, 7.495, 5.88], [2.238, 0.575, 7.233], [6.264, 9.827, 5.365], [5.552, 10.332, 11.296], [7.304, 8.705, 5.993], [3.153, 1.88, 11.195], [0.799, 6.176, 9.212], [10.14, 6.834, 13.017], [8.937, 0.116, 9.794], [6.319, 5.708, 9.948], [3.187, 8.666, 10.494], [2.894, 4.846, 10.802], [7.601, 5.665, 6.075], [6.919, 4.729, 8.829], [8.667, 0.622, 11.328], [3.13, 1.406, 15.359], [7.612, 5.646, 7.698], [3.745, 6.099, 10.277], [9.173, 5.46, 5.628], [9.364, 10.329, 12.555], [2.057, 3.175, 7.616], [10.387, 9.056, 6.036], [0.806, 9.656, 9.946], [5.102, 0.3, 6.021], [6.608, 5.84, 11.554], [5.566, 8.991, 8.371], [1.511, 4.899, 9.935], [1.886, 9.468, 11.131], [8.372, 3.697, 11.144], [7.103, 7.134, 5.538], [5.397, 6.441, 12.373], [1.957, 2.213, 5.202], [9.516, 6.341, 11.63], [1.336, 4.87, 5.719], [5.717, 9.566, 9.871], [7.943, 6.823, 11.662], [3.663, 3.456, 10.756], [10.303, 6.879, 10.29], [2.738, 1.528, 9.622], [7.077, 0.354, 11.634], [6.561, 5.195, 20.762], [4.691, 6.769, 17.485], [8.283, 6.904, 21.203], [1.31, 7.147, 23.303], [4.927, 6.854, 14.975], [4.746, 4.217, 20.658], [8.31, 5.782, 24.779], [10.06, 4.482, 24.408], [4.812, 1.898, 23.306], [4.812, 5.779, 24.775], [9.984, 5.706, 20.683], [6.907, 3.589, 19.306], [1.344, 3.0, 19.266], [7.995, 8.044, 19.39], [6.558, 9.731, 24.405], [6.563, 4.486, 24.406], [10.496, 5.369, 16.307], [6.744, 0.3, 20.732], [6.559, 8.259, 23.013], [8.314, 1.685, 21.143], [1.309, 1.897, 23.307], [1.291, 6.884, 21.168], [1.309, 8.587, 24.828], [8.308, 0.529, 24.782], [6.925, 10.457, 17.087], [10.171, 0.415, 20.564], [10.058, 9.733, 24.406], [3.061, 3.008, 23.021], [10.06, 3.009, 23.02], [8.307, 8.588, 24.825], [4.814, 3.339, 24.832], [4.85, 1.255, 21.014], [2.139, 6.762, 14.886], [4.725, 6.766, 21.147], [1.362, 1.724, 21.103], [4.807, 0.529, 24.778], [10.06, 8.258, 23.016], [3.06, 8.26, 23.016], [2.885, 1.673, 19.099], [8.31, 7.147, 23.3], [3.028, 5.402, 20.696], [0.369, 9.944, 18.717], [4.809, 7.147, 23.301], [3.061, 4.482, 24.408], [1.266, 9.659, 20.989], [1.311, 5.778, 24.776], [10.0, 2.079, 19.338], [4.832, 7.813, 19.32], [8.571, 8.756, 17.52], [6.606, 6.52, 19.307], [1.357, 8.212, 19.452], [2.944, 6.825, 19.278], [8.311, 3.34, 24.832], [8.929, 0.728, 17.164], [10.057, 5.73, 22.82], [3.172, 9.512, 14.692], [8.31, 1.896, 23.308], [8.566, 9.712, 20.419], [1.31, 3.336, 24.835], [3.053, 0.481, 22.821], [5.817, 9.441, 15.47], [3.06, 5.732, 22.821], [10.056, 0.48, 22.822], [2.952, 0.371, 20.682], [4.81, 8.587, 24.829], [6.557, 0.481, 22.821], [6.39, 7.321, 16.291], [3.388, 9.302, 19.505], [1.307, 0.528, 24.78], [6.562, 5.731, 22.818], [6.563, 3.009, 23.018], [3.059, 9.734, 24.406], [2.762, 6.014, 17.009], [0.245, 3.617, 15.562], [4.297, 0.012, 15.638], [7.429, 9.487, 13.709], [6.171, 8.962, 20.39], [4.306, 3.446, 16.883], [3.828, 7.558, 13.438], [2.824, 4.357, 18.869], [1.449, 7.589, 17.41], [9.971, 7.286, 19.361], [4.955, 2.658, 18.798], [0.063, 1.757, 14.926], [1.641, 3.231, 16.702], [8.971, 1.669, 15.704], [8.99, 4.879, 17.188], [8.442, 4.36, 21.139], [7.654, 5.912, 16.805], [1.144, 4.358, 20.74], [0.166, 9.467, 15.581], [8.574, 3.11, 19.857], [7.924, 7.892, 14.839], [9.046, 3.362, 16.196], [0.084, 7.198, 15.033], [9.963, 9.795, 17.218], [5.082, 0.816, 17.002], [2.356, 2.548, 12.61], [9.535, 4.522, 18.862], [6.712, 0.975, 18.871], [7.598, 0.764, 15.068], [1.366, 0.185, 14.022], [6.227, 8.68, 17.925], [0.704, 4.201, 13.988], [3.171, 3.973, 14.687]]}, "structure_after_r2SCAN": {"cell_angstrom": [10.5, 10.5, 30.0], "elements": "O O O O O O O O O O Si O O Si O Si O Si Si Si O O Si O Si Si O O O O O O O O O Si Si Si Si O O O O Si Si Si Si O O O O O O Si O Si Si Si O Si Si O O O Si O O O O O O O Hf O O Hf O O O Hf Hf O Hf O Hf Hf Hf Hf O Hf O O Hf O O O Hf Hf Hf O O O O O O O O O O O O Hf Hf O Hf Hf O O O Hf O O Hf O O O O O Hf O O O O O O Hf O O Hf O O O O Hf Ce Al Al Ce O O Ce O O O Ce O O Al Al O O O O Al O O Ce Al O O O O O Ce O O O", "tags": "000000101001100110010111001110000001011111110011010100101011101010111111111211222211112211212122112222211112221211221211111121212122122122112222111111111111111111111111111111111", "positions_angstrom": [[5.554, 1.892, 6.141], [6.562, 4.452, 5.633], [10.26, 9.547, 7.578], [0.335, 1.472, 8.697], [4.855, 10.169, 7.505], [3.696, 0.195, 5.165], [9.7, 4.637, 11.362], [0.95, 10.071, 5.252], [2.468, 0.249, 11.697], [6.982, 8.707, 7.606], [5.445, 3.518, 6.435], [1.666, 8.453, 12.204], [4.771, 1.23, 11.266], [2.313, 3.588, 6.069], [0.058, 5.784, 7.844], [3.458, 7.363, 9.432], [2.435, 5.001, 12.352], [0.138, 5.9, 6.229], [1.889, 1.726, 8.301], [1.952, 3.691, 13.238], [4.656, 7.613, 8.41], [2.107, 7.03, 8.634], [3.101, 2.262, 15.602], [7.951, 3.719, 9.58], [2.177, 0.62, 5.625], [10.296, 10.442, 8.907], [7.234, 4.406, 12.02], [5.169, 9.426, 12.54], [8.799, 2.154, 11.551], [8.821, 9.131, 5.548], [3.919, 3.954, 5.977], [5.776, 3.847, 8.025], [0.394, 7.495, 5.88], [2.238, 0.575, 7.233], [6.264, 9.827, 5.365], [5.579, 10.352, 11.272], [7.304, 8.705, 5.993], [3.244, 1.836, 11.106], [0.902, 6.076, 9.162], [10.212, 6.679, 13.078], [8.934, 0.108, 9.774], [6.3, 5.694, 9.972], [3.293, 8.744, 10.226], [2.916, 4.755, 10.779], [7.601, 5.665, 6.075], [6.919, 4.729, 8.829], [8.707, 0.54, 11.336], [3.153, 0.839, 14.818], [7.612, 5.646, 7.698], [3.688, 6.183, 10.537], [9.173, 5.46, 5.628], [9.576, 10.173, 12.391], [2.057, 3.175, 7.616], [10.387, 9.056, 6.036], [0.844, 9.657, 9.873], [5.102, 0.3, 6.021], [6.789, 5.911, 11.514], [5.566, 8.991, 8.371], [1.617, 4.764, 9.814], [2.01, 9.413, 10.932], [8.423, 3.661, 11.145], [7.103, 7.134, 5.538], [5.837, 6.785, 12.442], [1.957, 2.213, 5.202], [9.728, 6.252, 11.619], [1.336, 4.87, 5.719], [5.787, 9.554, 9.867], [8.18, 6.836, 11.476], [3.806, 3.449, 10.714], [10.565, 6.816, 10.332], [2.782, 1.504, 9.578], [7.152, 0.15, 11.686], [6.759, 4.385, 20.373], [4.828, 6.061, 17.138], [8.408, 6.068, 20.781], [1.472, 6.288, 22.9], [4.657, 5.98, 14.703], [4.941, 3.414, 20.3], [8.472, 4.922, 24.376], [10.222, 3.623, 24.005], [4.974, 1.039, 22.903], [4.974, 4.92, 24.372], [10.143, 4.854, 20.314], [7.06, 2.773, 18.91], [1.558, 2.134, 18.82], [8.219, 7.196, 18.954], [6.72, 8.872, 24.002], [6.725, 3.626, 24.003], [10.495, 4.599, 16.19], [6.879, -0.518, 20.311], [6.721, 7.399, 22.61], [8.461, 0.846, 20.72], [1.471, 1.037, 22.904], [1.498, 6.04, 20.796], [1.471, 7.728, 24.425], [8.47, -0.33, 24.379], [6.854, 9.706, 16.654], [10.332, -0.361, 20.175], [10.22, 8.874, 24.003], [3.223, 2.149, 22.618], [10.222, 2.149, 22.617], [8.469, 7.729, 24.422], [4.976, 2.479, 24.429], [4.995, 0.451, 20.653], [1.994, 6.211, 14.678], [4.873, 5.954, 20.736], [1.544, 0.909, 20.68], [4.969, -0.33, 24.375], [10.222, 7.399, 22.613], [3.222, 7.4, 22.613], [3.08, 0.804, 18.667], [8.472, 6.287, 22.898], [3.177, 4.582, 20.288], [0.597, 9.278, 18.379], [4.971, 6.288, 22.898], [3.223, 3.623, 24.005], [1.419, 8.842, 20.636], [1.473, 4.918, 24.373], [10.159, 1.341, 18.939], [5.019, 6.99, 18.97], [9.095, 7.696, 17.096], [6.772, 5.692, 18.883], [1.538, 7.408, 19.126], [3.069, 5.987, 18.846], [8.473, 2.48, 24.429], [8.87, -0.08, 16.878], [10.219, 4.87, 22.417], [3.036, 8.848, 14.502], [8.472, 1.037, 22.905], [8.725, 8.948, 19.85], [1.472, 2.477, 24.432], [3.215, -0.379, 22.418], [5.669, 8.587, 15.032], [3.222, 4.872, 22.418], [10.218, -0.379, 22.42], [3.12, -0.452, 20.295], [4.972, 7.728, 24.426], [6.719, -0.378, 22.418], [6.334, 6.524, 15.81], [3.574, 8.463, 19.158], [1.469, -0.331, 24.377], [6.724, 4.872, 22.415], [6.725, 2.15, 22.616], [3.221, 8.875, 24.003], [2.906, 5.369, 16.503], [0.177, 2.923, 15.37], [4.313, -0.589, 15.067], [7.247, 8.722, 13.279], [6.373, 8.132, 19.959], [4.352, 2.752, 16.456], [3.565, 7.099, 13.324], [3.106, 3.44, 18.543], [1.501, 6.903, 17.071], [10.188, 6.47, 19.067], [5.049, 1.967, 18.436], [0.028, 1.155, 14.749], [1.652, 2.414, 16.476], [8.909, 0.927, 15.434], [8.9, 4.107, 16.92], [8.589, 3.499, 20.833], [7.709, 5.202, 16.304], [1.281, 3.553, 20.232], [0.232, 8.903, 15.316], [8.717, 2.31, 19.498], [7.898, 7.313, 14.608], [8.946, 2.612, 15.958], [-0.172, 6.623, 15.257], [10.082, 9.15, 16.97], [5.148, 0.152, 16.415], [2.214, 2.435, 12.274], [9.482, 3.804, 18.556], [6.632, 0.138, 18.458], [7.596, -0.032, 14.738], [1.18, -0.4, 13.714], [6.547, 7.857, 17.458], [0.481, 3.687, 13.814], [2.954, 3.522, 14.53]]}, "run_times": ["melt and quench of 2 cells with the learned potential PET-MAD, 64 runs (177 atoms): 2,208 to 4,843 s each on 4 vCPUs (AMD EPYC, Intel Xeon).", "r²SCAN relaxation, 127 runs (177 atoms): 506 to 12,526 s each on 16 vCPUs (AMD EPYC, Intel Xeon).", "HSE06 single point, 4 runs (177 atoms): 598 to 713 s each on 16 vCPUs (AMD EPYC).", "r²SCAN relaxation, with no result as it passed its time limit: 21,604 s on 16 vCPUs (AMD EPYC)."]}